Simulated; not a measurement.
{"material": "amorphous As₃₃Te₆₇", "nominal_atomic_percent": {"As": 33.0, "Te": 67.0}, "how_its_cells_were_made": "A learned potential (a NEP) cooled 6 melts of about 100 atoms (starting temperature 1200 K) at 0.7 K/ps, under 0.3 GPa, and another, PET-MAD, annealed them. VASP, in r²SCAN+rVV10 without spin, then relaxed each glass's atoms and volume at 0 K. The melts were cooled under a load, which was chosen to bring six trial glasses near their measured densities. So fast a quench leaves more disorder than a real glass has, and the composition may really crystallise or unmix.", "cells": 6, "density": {"method": "The volume that VASP's r²SCAN+rVV10 gave after the learned potential's quench.", "known_error": "It was about 4% under the measured density in 32 chalcogenide glasses and films.", "g_per_cm3": 5.45}, "thermal_conductivity": {"method": "Calculated by the harmonic theory of Allen and Feldman, in r²SCAN+rVV10 without spin, by our plane-wave PAW DFT code. That relaxed each cell's atoms again at its volume, to 0.003 eV/Å, and found its force constants by perturbation theory, at 300 eV and Γ. They were interpolated to 4×4×4 wavevectors, with the long-ranged forces of the Born charges. Those forces are left out in cells 1, 2, 4 and 5, and the levels there are smeared by 0.05 eV. A mode's diffusivity sums its couplings to the others by the heat flux, and we gave that sum's delta function a Gaussian's standard deviation of 0.27 to 0.29 meV, which is four spacings of the lower half of the modes. The modes have Bose–Einstein statistics, and the structure is frozen at every temperature. Anharmonicity, the long free paths of sound waves, any electrons' heat and a film's interfaces are left out. In cell 4, the few modes under 5 cm⁻¹ are counted as carrying no heat, since the interpolation doesn't give them reliably. We do that in any cell where they would carry over a tenth of it.", "known_error": "It usually reads low, and it failed its check on changes. For about 35 chalcogenide glasses and films at room temperature, it gave a median of about 0.75 of the measured value, and 0.6 to 1.15 for eight in ten. Most bulk selenides read about 0.7, as did Ge₂Sb₂Te₅, the best-measured film, while one laboratory's films and two Te-rich glasses mostly read high. It followed the changes among bulk Ge–Ga–Se glasses, but among like tellurides it did worse than assuming none. Other temperatures are unchecked, and many such glasses soften or crystallise below 600 K.", "numerical_tests": "In tests on about ten chalcogenide cells, another k-point moved the value at 300 K by up to 4%, and the recommended 500 eV by about 1% at most. Leaving out the Born charges' forces lowered it by 2 to 6%. VASP's force constants, with our own sum, gave 7% more in one cell. Twice the atoms moved GeSe₂'s by −1 ± 3%.", "cautions": ["Some of these results are doubtful; see the notes after them."], "at_300_k_w_per_m_k": 0.133, "its_standard_error_over_the_cells": 0.003, "by_cell_at_300_k_w_per_m_k": {"1": 0.131, "2": 0.136, "3": 0.124, "4": 0.125, "5": 0.145, "6": 0.135}, "thermal_diffusivity_at_300_k_mm2_per_s": 0.111, "by_temperature_w_per_m_k": {"100 K": 0.126, "150 K": 0.13, "200 K": 0.131, "250 K": 0.132, "300 K": 0.133, "400 K": 0.133, "500 K": 0.133, "600 K": 0.133}, "notes_on_the_results": {"cautions": ["In cells 2, 4 and 5, some interpolated modes away from Γ are imaginary, and are left out.", "Cell 2: Its response to a field was very uneven, or off by over 10% by the program's estimate, so it was run again without the field.", "With the modes under 5 cm⁻¹ left in, halving or doubling the Gaussian changes the value at 300 K by 55% in cell 4. Without them its effect is untested."]}}, "minimum_thermal_conductivity": {"method": "Cahill and Pohl's formula, for comparison, with the speeds of sound from Voigt's averages of VASP's r²SCAN+rVV10 elastic constants. For those a learned potential proposed how the ions follow a strain.", "known_error": "It reads high. For about 35 chalcogenides, the value at 300 K was a median 1.3 times the measured one, and 1.1 to 2.1 for eight in ten. Such cells' Young's moduli average about 14% under the measured ones, so the speeds are probably a little low.", "longitudinal_and_transverse_speeds_km_per_s": [2.11, 1.13], "at_300_k_w_per_m_k": 0.23, "at_high_temperature_w_per_m_k": 0.23}, "thermodynamics": {"method": "Our harmonic sums over the same r²SCAN+rVV10 modes of our DFT code, at constant volume.", "known_error": "They weren't checked against measurements. They leave out anharmonicity, expansion, the glass transition and the configurational entropy.", "heat_capacity_j_per_g_k": {"100 K": 0.181, "150 K": 0.203, "200 K": 0.212, "250 K": 0.217, "300 K": 0.22, "400 K": 0.222, "500 K": 0.224, "600 K": 0.224}, "vibrational_entropy_at_300_k_j_per_k_and_mole_of_atoms": 48.2, "zero_point_energy_mev_per_atom": 19.6}, "vibrations": {"method": "Our sums over the same harmonic r²SCAN+rVV10 modes and Allen–Feldman diffusivities of our DFT code, with the cells pooled. A participation ratio is 1 where all atoms share a mode's energy equally.", "known_error": "They weren't checked against measurements. In four cells of various glasses, VASP's wavenumbers agreed within about 5 cm⁻¹ (root mean square). So small a cell describes the lowest band poorly, and overstates a localised mode's participation ratio.", "columns": ["per cent of the modes", "their mean diffusivity in mm²/s", "per cent of the conductivity at 300 K", "their mean participation ratio at Γ", "per cent of the infrared intensity at Γ, by the Born charges of cells 3 and 6"], "by_wavenumber_per_cm": {"0 to 20": [4.0, 0.431, 16.0, 0.41, 1.8], "20 to 40": [12.7, 0.251, 29.5, 0.47, 5.3], "40 to 60": [15.3, 0.173, 24.6, 0.45, 9.9], "60 to 80": [14.8, 0.118, 16.0, 0.43, 12.3], "80 to 100": [10.6, 0.074, 7.2, 0.32, 13.3], "100 to 120": [5.4, 0.036, 1.8, 0.17, 8.0], "120 to 140": [3.8, 0.022, 0.8, 0.1, 7.2], "140 to 160": [5.8, 0.02, 1.0, 0.1, 16.7], "160 to 180": [7.4, 0.018, 1.2, 0.11, 7.5], "180 to 200": [9.5, 0.017, 1.4, 0.11, 10.3], "200 to 220": [6.6, 0.009, 0.5, 0.08, 6.1], "220 to 240": [2.8, 0.002, 0.1, 0.04, 1.1], "240 to 260": [1.3, 0.001, 0.0, 0.03, 0.5], "260 to 280": [0.1, 0.0, 0.0, 0.03, 0.0]}}, "run_times": ["r²SCAN+rVV10 relaxation, perturbation theory and Allen–Feldman sums in our DFT code, 4 runs (97 to 103 atoms): 981 to 3,306 s each on 16 vCPUs (AMD EPYC).", "r²SCAN+rVV10 relaxation, perturbation theory with a field and Allen–Feldman sums in our DFT code, 3 runs (97 to 103 atoms): 1,343 to 3,644 s each on 16 vCPUs (AMD EPYC)."]}